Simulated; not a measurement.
{"formula": "Ni6Zn2N", "space_group": "P4/mmm", "property": "magnetic moments under pressure", "method": {"name": "r²SCAN, from cells of slightly less and more volume with the shape and atoms relaxed, at 0 K", "program": "dft", "known_error": "In our tests of r²SCAN on three strongly magnetic metals, the net moment's fall with pressure was within 12% of the measured one in two of them, but three times too small in YFe₂, and in 29 crystals whose d ln m/d ln V was 1 or more, another meta-GGA found no magnetic order in half, and typically differed by a factor of two in the rest."}, "caution": "The crystal's structure or ground state is in some doubt; see the notes after the results.", "values": {"log_moment_slope_with_log_volume": 3.19, "hydrostatic_bulk_modulus_GPa": 196}, "structure": {"cell": {"a": 3.682, "c": 7.064}, "sites": [["Ni", "2e", 0, 0.5, 0.5], ["Ni", "2f", 0, 0.5, 0], ["Ni", "2g", 0, 0, 0.2635], ["Zn", "2h", 0.5, 0.5, 0.2631], ["N", "1a", 0, 0, 0]], "relaxed_in": "r²SCAN", "starting_structure": "a calculated one, made by putting other elements into a structure from the Materials Project or the Crystallography Open Database and relaxing it with the learned potential PET-OMat"}, "ground_state": {"method": "r²SCAN", "program": "dft", "energy_above_hull_meV_per_atom": 39, "magnetic_order": "ferromagnetic", "kind_of_order_is_decided_in_this_method": false}, "notes_on_the_results": {"notes": ["With 2% less and more volume (steps of 0.02 in ln V), and the shape and atoms relaxed, in the same magnetic order, the pressure changes by +4.12 and −3.74 GPa, which is a bulk modulus of 196 GPa. Each 1% of volume changes a by 0.27% and c by 0.47%.", "The integral of the spin density's size, which is 0.20 μB per atom, changes by −6.63% when squeezed and by +6.14% when stretched, so d ln m/d ln V is 3.19. The net moment changes by −0.081 and +0.073 μB per formula unit.", "The remaining notes are on the crystal's structure and ground state.", "The crystal lies 39 meV per atom above another structure of this formula, one from Alexandria in space group Fm-3m.", "The magnetic order is undecided, since the lowest states are too close to rank with confidence. DFT often gives a metal weak moments that the real one lacks, so this one's may not be real."]}, "run_times": {"this_property": ["r²SCAN relaxation in a fixed cell, 7 runs (9 atoms, 968 k-points, spin-polarised): from 13 s (4 steps) to 21 s (3 steps) on 16 vCPUs (AMD EPYC), summing to 2.1 min."]}}